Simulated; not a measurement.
{"material": "amorphous Si₅₈Mg₃₇Ti₅ oxide", "family": "silicate, aluminate and oxynitride glasses", "design": {"Al": 0, "Mg": 37, "Sr": 0, "La": 0, "Y": 0, "Sc": 0, "Ta": 0, "Ti": 5, "nitrogen": 0}, "nominal_atomic_percent": {"Si": 22.05, "Mg": 14.07, "Ti": 1.9, "O": 61.98}, "method": "A learned potential (a NEP fitted to r²SCAN) cooled 16 melts of about 401 atoms from 3908 K at 7 K/ps in LAMMPS. Anions were kept from pairing in the melts, and any percentage of N in the name is of the anions. The densities and neighbours are the potential's, at 300 K, over the 16 that stayed amorphous. The mean coordination counts the anions around a cation, which lie within 2.7 Å of Mg, 2.1 Å of Si and 2.55 Å of Ti. The neighbours are counted in the same way. The rest are means over small cells, which the potential quenched faster. r²SCAN in the DFT code relaxed the atoms without spin, in a cell whose volume the potential had set, and HSE06 was run on the result. A gap lies between a cell's highest filled and lowest empty levels at Γ, so tail and defect states count. The formation energy is from the elements' crystals and O₂ and N₂ molecules, with no correction. The quench is many orders of magnitude faster than any real melt's, and the glass has no hydrogen or pores, so a deposited film may be denser or lighter. This composition may crystallise or unmix when it is really melted.", "check_against_measurements": {"summary": "This method's density was compared with 56 measurements on bulk silicate, aluminate and oxynitride glasses, of which 23 were new after the potential's last refit. It was 4% low on average and 11% low at worst, in the only glass with Ta, and a change between two glasses was off by 3.7% (root mean square). Only one glass had Ti, and every one with nitrogen also had Mg, Sr, Sc, Y or La. The number density is the same quantity over the known mean mass, so it has the same errors. No deposited film was compared, and nor was any gap, formation energy or coordination number.", "properties": {"density": {"bar": "met", "least_change_taken_as_resolved": "8%"}, "number density": {"bar": "met", "least_change_taken_as_resolved": "8%"}}}, "density_g_per_cm3": {"mean": 2.539, "standard_error": 0.011}, "atoms_per_nm3": {"mean": 74.805, "standard_error": 0.317}, "mean_coordination": {"mean": 4.322, "standard_error": 0.012}, "formation_energy_ev_per_atom": {"mean": -2.92, "standard_error": 0.005}, "r2scan_gap_ev": {"mean": 3.323, "standard_error": 0.232}, "hse06_gap_ev": {"mean": 4.688, "standard_error": 0.237}, "each_glass_density_g_per_cm3": [2.47, 2.536, 2.502, 2.611, 2.511, 2.491, 2.544, 2.51, 2.518, 2.552, 2.609, 2.509, 2.58, 2.545, 2.598, 2.535], "neighbours": {"Mg": {"O": {"number": 4.737, "distance_angstrom": 2.085}}, "Si": {"O": {"number": 4.005, "distance_angstrom": 1.631}}, "Ti": {"O": {"number": 4.926, "distance_angstrom": 1.933}}}, "small_cells": {"asked": 6, "relaxed": 6, "with_hse06": 6, "whose_relaxation_ended_early": 0, "with_crystalline_order": 0}, "run_times": ["a learned potential's quench at 7 K/ps in LAMMPS, 4 melts to a run, 4 runs (400 to 402 atoms): 2,746 to 2,831 s each on 4 vCPUs (Intel Xeon).", "a learned potential's quench of 6 small cells in LAMMPS (79 atoms): 160 s on 4 vCPUs (Intel Xeon).", "r²SCAN relaxation, 6 runs (79 to 81 atoms): 38 to 97 s each on 16 vCPUs (Intel Xeon).", "r²SCAN single point, 6 runs (79 to 81 atoms): 6 to 13 s each on 16 vCPUs (AMD EPYC, Intel Xeon).", "HSE06 single point, 6 runs (79 to 81 atoms): 16 to 26 s each on 16 vCPUs (AMD EPYC, Intel Xeon)."]}